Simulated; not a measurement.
{"material": "amorphous Ge₄₄Si₂₂Se₃₄", "family": "infrared chalcogenide glasses", "design": {"base": "Ge", "second": "Se", "second_percent": 34, "third": "Si", "third_percent": 22, "fourth": null, "fourth_percent": 0}, "nominal_atomic_percent": {"Ge": 44.0, "Se": 34.0, "Si": 22.0}, "method": "One cell of this glass, which learned potentials quenched from the melt and DFT then relaxed. One cell's values scatter about the glass's. The melts were cooled under a load, which was chosen to bring six trial glasses near their measured densities. So fast a quench leaves more disorder than a real glass has, and the composition may really crystallise or unmix. VASP then calculated the cells in r²SCAN+rVV10 at one k-point, without spin. A cell counts as relaxed if no force is over 0.15 eV/Å. A learned potential proposes how the ions follow a strain or a field, and directions in which it slides are pinned. That can leave one cell's modulus a fifth too high. The moduli are Voigt's averages, an upper bound. Neighbours are counted within 0.4 Å of the sum of their covalent radii but not across four-membered rings, and their means are over the atoms. The mean bond length averages each kind of bond's median. The formation energy is from the elements' crystals and molecules, whose runs had their own cutoff and k-meshes, with no correction. The electrons' responses are plain r²SCAN's. The spectrum is of independent electrons on a finer mesh, with the empty bands raised by HSE06's shift. Tauc's line is fitted where α is 100,000 to 400,000 per cm. The index is at 1550 nm, from that spectrum alone. The index leaves out the defects' absorption, below the Tauc gap or under 0.25 eV in r²SCAN. A nearly gapless cell's index can be a fifth from the others'.", "check_against_measurements": {"summary": "Against measurements on chalcogenide films and glasses, this method's mean error, and its root-mean-square error in a change, were: density 3% low and 4% (32 cases, and 1 with no value); Young's modulus 14% low and 20% (32 cases); index 7% high and 11% (18 cases); dielectric constant κ 4% high and 24% (8 cases, and 2 with no value); Tauc gap 22% low and 29% (27 cases). Over amorphous materials of all sorts, they were 1% high and 2% for 50 bond lengths, and 1% high and 13% for 53 coordination numbers. Between like materials the Tauc gap did no better than predicting no change. There were too few cases to judge dielectric constant κ. No formation energy or thermal conductivity was compared.", "properties": {"density": {"bar": "met", "least_change_taken_as_resolved": "10%"}, "Young's modulus": {"bar": "missed, with an error in a change of 20%, against a bar of 13% and 44% for predicting no change", "least_change_taken_as_resolved": "22%"}, "refractive index": {"bar": "missed, with an error in a change of 11%, against a bar of 3.5% and 22% for predicting no change", "least_change_taken_as_resolved": "13%"}, "mean bond length": {"bar": "missed, with an error in a change of 2.7% among films, against a bar of 2% and 22% for predicting no change", "least_change_taken_as_resolved": "4%"}, "mean coordination number": {"bar": "missed, with an error in a change of 13% (15% among films), against a bar of 10% and 69% for predicting no change", "least_change_taken_as_resolved": "17%"}}, "failed": {"Tauc gap, between like materials": "an error in a change of 29%, against a bar of 9% and 24% for predicting no change"}}, "atoms_in_the_cell": {"Ge": 44, "Se": 34, "Si": 22}, "density_g_per_cm3": 4.367, "youngs_modulus_gpa": 55.673, "mean_coordination": 3.34, "mean_bond_length_angstrom": 2.428, "formation_energy_ev_per_atom": -0.025, "static_dielectric_constant": 17.104, "refractive_index": 3.861, "tauc_gap_ev": 0.829, "bulk_modulus_gpa": 37.696, "shear_modulus_gpa": 22.201, "electronic_dielectric_constant": 12.868, "hse06_gap_between_levels_at_gamma_ev": 0.731, "failures": [], "structure_from_the_learned_potential": {"cubic_cell_side_angstrom": 13.557, "positions_angstrom": {"Ge": [[10.271, 2.287, 11.979], [6.054, 3.399, 12.327], [11.76, 10.059, 10.428], [2.874, 11.651, 0.175], [12.362, 13.148, 13.057], [8.72, 11.1, 2.665], [7.991, 5.649, 5.246], [2.261, 0.531, 13.35], [2.884, 3.821, 2.068], [5.97, 1.478, 0.298], [0.369, 6.81, 1.777], [10.901, 7.871, 9.708], [13.12, 0.405, 10.854], [2.112, 5.563, 5.171], [5.49, 12.628, 3.632], [8.747, 7.599, 10.888], [8.098, 3.205, 10.9], [13.02, 0.797, 6.926], [9.958, 13.544, 0.112], [10.656, 10.065, 12.602], [8.299, 11.696, 10.367], [4.599, 4.032, 10.41], [0.244, 0.519, 1.222], [1.072, 6.869, 10.987], [12.506, 2.578, 1.812], [3.772, 1.518, 1.5], [0.448, 4.4, 2.545], [4.563, 11.622, 11.903], [1.057, 10.06, 13.114], [9.079, 5.537, 7.515], [2.274, 4.778, 10.563], [8.061, 5.477, 9.847], [6.429, 9.097, 4.757], [7.445, 1.978, 8.775], [7.82, 13.322, 3.234], [5.044, 5.286, 7.132], [5.201, 2.913, 8.246], [8.23, 1.331, 1.391], [10.902, 11.822, 1.881], [3.927, 11.143, 2.358], [5.891, 11.32, 5.69], [8.944, 0.342, 5.387], [7.824, 12.301, 6.846], [9.422, 9.23, 6.601]], "Se": [[0.74, 1.146, 4.761], [10.964, 2.138, 3.55], [6.35, 5.057, 0.519], [5.657, 6.088, 9.523], [13.543, 4.69, 4.895], [7.363, 8.699, 7.811], [1.195, 3.687, 12.475], [10.45, 3.605, 7.074], [10.199, 5.732, 4.203], [3.804, 4.13, 4.324], [3.742, 7.303, 13.281], [4.052, 0.909, 3.801], [7.278, 3.388, 5.032], [1.68, 8.67, 9.535], [10.867, 7.272, 7.336], [2.796, 6.244, 7.316], [8.726, 7.185, 1.22], [7.399, 10.716, 0.64], [3.212, 13.038, 10.22], [5.261, 8.974, 2.564], [12.091, 11.797, 4.07], [11.116, 0.417, 9.497], [1.836, 11.057, 3.617], [11.639, 4.025, 10.381], [10.796, 3.74, 0.463], [3.955, 1.183, 7.157], [5.311, 9.544, 10.887], [1.272, 3.374, 8.881], [4.104, 11.027, 7.226], [2.239, 7.493, 3.699], [12.248, 8.377, 2.716], [6.053, 13.511, 11.98], [11.92, 6.757, 12.991], [0.544, 12.121, 7.49]], "Si": [[10.069, 7.649, 3.02], [9.283, 3.323, 2.345], [4.266, 5.652, 1.24], [1.465, 7.671, 13.273], [0.505, 12.968, 3.382], [9.895, 7.874, 12.97], [4.47, 6.798, 3.285], [12.318, 6.25, 10.792], [0.049, 2.787, 10.687], [10.467, 11.76, 9.407], [4.645, 12.917, 8.366], [8.78, 9.214, 4.211], [8.596, 2.359, 6.629], [8.869, 11.654, 12.697], [0.977, 12.355, 9.669], [6.958, 13.153, 8.918], [11.158, 13.04, 5.841], [7.464, 9.484, 10.036], [5.862, 6.801, 5.236], [0.575, 10.29, 10.732], [10.062, 11.433, 7.172], [12.454, 10.882, 0.3]]}}, "structure_relaxed_by_dft": {"cubic_cell_side_angstrom": 13.52, "positions_angstrom": {"Ge": [[10.33, 2.183, 11.735], [6.069, 3.318, 12.339], [11.721, 10.078, 10.505], [2.848, 11.659, 0.164], [12.205, 13.197, 13.042], [9.062, 11.213, 2.587], [7.776, 5.682, 5.25], [2.233, 0.598, 13.313], [2.89, 3.798, 2.132], [6.028, 1.429, 0.372], [0.408, 6.734, 1.758], [10.88, 7.938, 9.664], [12.967, 0.506, 10.807], [2.04, 5.557, 5.175], [5.556, 12.576, 3.61], [8.728, 7.536, 10.839], [8.105, 3.108, 10.859], [13.032, 0.789, 6.943], [9.707, 0.263, 13.179], [10.615, 10.058, 12.692], [8.231, 11.581, 10.355], [4.562, 3.793, 10.442], [0.2, 0.499, 1.284], [1.121, 6.911, 10.94], [12.368, 2.536, 1.812], [3.8, 1.508, 1.511], [0.423, 4.345, 2.472], [4.554, 11.548, 11.89], [0.984, 10.089, 13.167], [8.946, 5.544, 7.484], [2.299, 4.736, 10.583], [8.018, 5.387, 9.822], [6.607, 9.075, 4.442], [7.313, 1.923, 8.76], [7.885, 13.25, 3.246], [4.917, 5.133, 7.032], [5.045, 2.78, 8.185], [8.297, 1.268, 1.417], [11.238, 12.365, 2.126], [3.968, 11.182, 2.294], [5.979, 11.178, 5.593], [8.966, 0.365, 5.375], [7.835, 12.243, 6.807], [9.399, 9.185, 6.56]], "Se": [[0.772, 1.128, 4.781], [10.846, 2.268, 3.595], [6.343, 5.033, 0.538], [5.611, 5.893, 9.486], [13.438, 4.669, 4.809], [7.27, 8.654, 7.75], [0.999, 3.74, 12.446], [10.325, 3.605, 7.001], [10.079, 5.751, 4.325], [3.704, 4.052, 4.426], [3.714, 7.205, 13.22], [4.154, 0.924, 3.821], [7.066, 3.392, 5.077], [1.716, 8.764, 9.533], [10.829, 7.25, 7.309], [2.656, 6.258, 7.311], [8.701, 7.148, 1.255], [7.455, 10.771, 0.739], [3.237, 12.962, 10.182], [5.259, 9.004, 2.342], [12.258, 11.545, 4.324], [10.955, 0.439, 9.392], [2.001, 11.027, 3.692], [11.712, 4.343, 9.921], [10.706, 3.641, 0.409], [3.929, 0.948, 7.093], [5.331, 9.396, 11.01], [1.414, 3.204, 8.896], [4.217, 10.748, 7.174], [2.179, 7.477, 3.627], [12.288, 8.303, 2.696], [6.02, 13.433, 11.979], [11.863, 6.7, 12.939], [0.591, 12.066, 7.518]], "Si": [[10.096, 7.594, 3.026], [9.134, 3.393, 2.277], [4.269, 5.632, 1.281], [1.441, 7.689, 13.256], [0.557, 12.856, 3.459], [9.853, 7.845, 12.948], [4.494, 6.932, 3.257], [12.334, 6.364, 10.719], [13.443, 2.89, 10.573], [10.409, 11.719, 9.409], [4.64, 12.688, 8.309], [8.977, 9.331, 4.137], [8.475, 2.351, 6.61], [8.831, 11.649, 12.658], [0.955, 12.379, 9.698], [6.935, 13.03, 8.889], [11.183, 12.971, 5.882], [7.413, 9.375, 9.978], [5.718, 7.048, 5.313], [0.574, 10.324, 10.773], [10.059, 11.349, 7.184], [12.372, 10.945, 0.446]]}}, "run_times": ["melt and quench on a learned NEP in LAMMPS, and an anneal on PET-MAD-S 1.6, 6 runs (100 atoms): 784 to 1,243 s each on 4 vCPUs (AMD EPYC, Intel Xeon).", "r²SCAN+rVV10 relaxation in VASP, 6 runs (100 atoms): 334 to 935 s each on 16 vCPUs (AMD EPYC, Intel Xeon).", "r²SCAN response to a field in VASP, 4 runs (100 atoms): 1,103 to 1,604 s each on 16 vCPUs (AMD EPYC, Intel Xeon).", "r²SCAN+rVV10 force constants in VASP, 4 runs (100 atoms): 393 to 729 s each on 16 vCPUs (AMD EPYC).", "r²SCAN+rVV10 elastic constants in VASP, 6 runs (100 atoms): 607 to 895 s each on 16 vCPUs (AMD EPYC).", "HSE06 levels in VASP, 4 runs (100 atoms): 109 to 191 s each on 16 vCPUs (AMD EPYC).", "r²SCAN optical spectrum in VASP, 4 runs (100 atoms): 311 to 682 s each on 16 vCPUs (AMD EPYC, Intel Xeon)."]}